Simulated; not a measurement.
{"formula": "Mg8B5N10I", "space_group": "Imma", "property": "point defect", "of": {"defect": "Be on B's site", "site": ["B", "8h", 0, 0.1138, 0.0994]}, "method": {"name": "HSE06 supercell at one k-point, with the atoms held where r²SCAN left them after a search in PBEsol, and corrected for its size", "program": "VASP 6.6.1, with our DFT code for the band gap and the permittivities, and pydefect 0.10.1 for the correction", "known_error": "Only two deep acceptors' levels were checked, which were 0.06 and 0.13 eV deeper than measured; it binds localised holes less deeply than our study in r²SCAN, by up to 2 eV in the widest gaps."}, "notes": ["VASP then ran HSE06 on three of the defect's structures and on the perfect cell, with the atoms held. Those are the states that were stable in r²SCAN or might become so, and the hybrid hasn't tested any other charge. The valence-band top is the perfect cell's highest level, moved by r²SCAN's step from its k-point to the true top, and the gap of 3.9 eV is HSE06's by our DFT code. These values leave out spin–orbit coupling, which hardly changes the ground state's gap.", "Only the nearest neighbours are listed, so longer bonds may be left out.", "The remaining notes are on the crystal's structure and ground state.", "The gap in r²SCAN is typically 20 to 30% too narrow, by our tests."], "caution": "Some of these results are doubtful; see the notes after them.", "structure": {"cell": {"a": 9.347, "b": 13.526, "c": 11.18}, "sites": [["Mg", "8f", 0.2487, 0, 0], ["Mg", "8g", 0.25, 0.0657, 0.25], ["Mg", "8g", 0.25, 0.6452, 0.25], ["Mg", "8i", 0.2039, 0.25, 0.0252], ["B", "4e", 0, 0.25, 0.8463], ["B", "8h", 0, 0.0443, 0.6481], ["B", "8h", 0, 0.1138, 0.0994], ["N", "8i", 0.1425, 0.25, 0.8492], ["N", "16j", 0.1424, 0.0432, 0.65], ["N", "16j", 0.1431, 0.1152, 0.0972], ["I", "4e", 0, 0.25, 0.4031]], "relaxed_in": "r²SCAN", "starting_structure": "a measured one from the Crystallography Open Database"}, "values": {"host_band_gap_eV": 3.93, "stable_charges": [0, -1], "further_charges_may_be_stable": true, "transition_levels": [{"charges": "0/-1", "above_valence_band_eV": 0.94, "below_conduction_band_eV": 2.99}]}, "ground_state": {"method": "r²SCAN", "program": "our DFT code", "energy_above_hull_meV_per_atom": 13, "magnetic_order": "none"}, "notes_on_the_results": {"notes": ["Charges from +1 to −1 were calculated, in a supercell of 96 atoms whose images lie 9.9 Å apart. There, at one mean-value k-point, away from Γ, VASP relaxed ten defect structures with PBEsol, and then, with r²SCAN, the best at each charge that the defect held. A relaxation stops, often at its first step in the second functional, once it is predicted to gain under 4 meV more in the first or 8 meV in the second, and that gain is counted. One that runs out of steps may have up to 50 meV left. The size correction (after Kumagai and Oba) uses a static permittivity of 5.2 to 7.2 by axis. Of three sites it is on the one that is lowest at a charge of −1, by 0.13 and 0.44 eV in PBEsol. Its other charges were started only there, and on another site its levels may differ.", "As the Fermi level rises through the gap, the defect's charge goes from 0 to −1. (0/−1) lies 0.94 eV above the valence-band top and 2.99 eV below the conduction-band bottom. No positive state was found to be stable in the gap (but no starting structure put a second hole into the first one's distortion).", "Counting from the valence-band top, the study from r²SCAN's energies, in the same gap, has (0/−1) at 1.48 eV. That study's energy at a charge of 0 isn't plain r²SCAN's, whose self-interaction tends to spread a carrier. The trapped hole's energy is taken from its orbital, as calculated in the same structure without that carrier.", "At a charge of −1, it has 2 N at 1.51 Å, where B had 2 N at 1.34 Å. At a charge of 0, with one unpaired electron and 70% of the atoms' spin on two N, it has 2 N at 1.50 Å, where B had 2 N at 1.34 Å.", "With self-interaction taken out, the study in r²SCAN traps a hole 1.48 eV from the valence-band top, at a charge of 0. Methods can differ by half an eV or more on such a carrier, even on one structure.", "HSE06 often makes so wide a gap too narrow, by a few tenths of an eV or, in the widest, by over 2 eV, so levels may lie further from one edge or both than is given, and one just inside the true gap may be missed."]}, "run_times": {"this_property": ["Our DFT code, HSE06 single point (48 atoms, 2×2×2 k-mesh): 2.1 min on 16 vCPUs (Intel Xeon).", "Our DFT code, r²SCAN single point with band energies (48 atoms, 3×3×3 k-mesh, bands at 4 k-points): 8 s on 16 vCPUs (AMD EPYC).", "Our DFT code, r²SCAN DFPT Γ-point phonons, permittivity and Born charges with their ground state (48 atoms, 16 k-points, further k-points of its own for the field's response): 1.8 min on 16 vCPUs (AMD EPYC).", "pydefect, finite-size charge corrections, 15 runs: 2 to 6 s each on 4 vCPUs (AMD EPYC), summing to 52 s.", "Its runs, timed or not, include those on the perfect crystal, and the semilocal search for the defect's structures."]}}